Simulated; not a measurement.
{"material": "Cu(001) on LaPO₄(010) (monazite structure)", "family": "metal films on oxides and halides", "design": {"metal": "Cu(001)", "substrate": "LaPO4(010)"}, "interface": "Cu(001) on LaPO₄(010) (monazite structure)", "metal_structure": "fcc", "model": "A clean film on a clean face, at 0 K. It is strained to a common cell with at least six of its atoms to a layer, and never to a smaller one or a multiple of that, even where the two lattices match, so it usually meets the face at many different sites. The work of adhesion is the work to part them, or twice the metal's surface energy if that is less. The contact angle follows from it by the Young–Dupré equation.", "method": "r²SCAN+rVV10 with PAW at 450 eV, in the DFT code. The learned potential PET-MAD searched for the face's reconstruction and the film's placing, and DFT relaxed the lowest that it found, with the ceramic's lower half held and the film's outer layers rigid. There is no dipole correction. Each material's crystal and surface energy, and an insulator's band edges, were calculated once beforehand, and aren't among this design's timed runs.", "check_against_measurements": {"summary": "The work of adhesion was compared with published wetting, mostly read at second hand (Harding 1970, Ogino 1973, Li 1992, Gladkikh 2015, and others). Nearly all is of liquid drops, whose works were divided by 0.78, the median ratio of the liquids' measured tensions to the calculated surface energies. On 46 pairs, changes were 0.73 J/m² off, against 0.84 for predicting none, but changes of substrate alone were no better than predicting none, and Fe, Co and Ni on silica came out about 1 J/m² too low. So the least change is supported only for a change of metal. A single contact angle, fitted to all pairs, does better, at 0.60. Pairs that reacted in the laboratory were left out, though some are allowed here, such as Ti on MgO. The angle was not scored, and the height and the barrier are unchecked. Three pairs that were found later, on Y₂O₃ and BaTiO₃, were missed by 0.4 to 0.6 J/m², and leave those figures nearly as they are. Only 16 of the listed crystals were compared, so the rest are unchecked, as are films of Sb, Bi and compounds.", "properties": {"work of adhesion": {"bar": "missed, with an error in a change of 0.73 J/m² where at most 0.45 was allowed, and 73% of signs right where 80% were needed", "least_change_taken_as_resolved": "0.8 J/m²"}}, "failed": {"a work of adhesion's change between two substrates": "an error in a change of 0.68 J/m², against a bar of 0.45 and 0.60 for predicting no change"}}, "work_of_adhesion_J_per_m2": 0.67, "work_to_part_J_per_m2": 0.67, "work_to_part_before_sides_relax_J_per_m2": 0.78, "work_to_part_by_PET_MAD_J_per_m2": 0.43, "given_back_as_sides_relax_J_per_m2": {"film": 0.03, "ceramic": 0.07}, "contact_angle_degrees": 132, "metal_surface_energy_J_per_m2": 2.02, "ceramic_surface_energy_mean_of_both_faces_J_per_m2": 0.8, "first_layer_above_highest_ceramic_atom_angstrom": 1.83, "first_layer_to_nearest_ceramic_atom": {"Cu–O": {"least_angstrom": 2.0, "mean_angstrom": 2.87, "film_atoms": 13, "film_atoms_near_the_least": 4, "near_means_within_angstrom": 0.35}, "Cu–La": {"least_angstrom": 3.17, "mean_angstrom": 3.77, "film_atoms": 13, "film_atoms_near_the_least": 4, "near_means_within_angstrom": 0.35}, "Cu–P": {"least_angstrom": 3.17, "mean_angstrom": 3.77, "film_atoms": 13, "film_atoms_near_the_least": 5, "near_means_within_angstrom": 0.35}}, "in_the_top_angstrom_of_a_cell_of_the_bare_face": "2 O and 1 P", "area_angstrom2": 86.2, "film_principal_strains": [0.0451, 0.0012], "angle_as_laid_between_film_shortest_in_plane_bond_and_face_shortest_repeat_degrees": 35.6, "k_mesh": [3, 3, 1], "electron_barrier_with_HSE06_edges_eV": 3.27, "ceramic_HSE06_gap_on_its_mesh_eV": 7.56, "barrier_range_over_the_middle_atoms_eV": 0.3, "barrier_definition": "The bulk's HSE06 conduction edge, lined up on the electrostatic potential at the slab's middle atoms, less the slab's r²SCAN+rVV10 Fermi level. The range is the span of those atoms' line-ups. That span is between single sites of a thin, relaxed slab, and isn't the mean's error. In 173 test designs the innermost atoms alone moved the mean by at most about 0.25 eV.", "bulk_HSE06_and_r2SCAN_edges_seconds_on_16_CPUs": 391, "crystals": ["LaPO₄ is indexed in P21/c, with a = 6.492 Å, b = 7.067 Å, c = 8.277 Å, β = 126.6°, as DFT relaxed it. It started from the Crystallography Open Database's entry 9001647, which PET-MAD relaxed first."], "structure_relaxed_by_PET_MAD": {"cell_angstrom": [[-8.277, 0.0, 0.0], [-0.528, -10.419, 0.0], [0.0, 0.0, 31.956]], "elements": ["O", "O", "O", "O", "La", "La", "P", "P", "O", "O", "O", "O", "O", "O", "O", "O", "P", "P", "La", "La", "O", "O", "O", "O", "O", "O", "O", "O", "La", "La", "P", "P", "O", "O", "O", "O", "O", "O", "O", "O", "P", "P", "La", "La", "O", "O", "O", "O", "O", "O", "O", "O", "La", "La", "P", "P", "O", "O", "O", "O", "O", "O", "O", "O", "P", "P", "La", "La", "O", "O", "O", "O", "O", "O", "O", "O", "La", "La", "P", "P", "O", "O", "O", "O", "O", "O", "O", "O", "P", "P", "La", "La", "O", "O", "O", "O", "Cu", "Cu", "Cu", "Cu", "Cu", "Cu", "Cu", "Cu", "Cu", "Cu", "Cu", "Cu", "Cu", "Cu", "Cu", "Cu", "Cu", "Cu", "Cu", "Cu", "Cu", "Cu", "Cu", "Cu", "Cu", "Cu", "Cu", "Cu", "Cu", "Cu", "Cu", "Cu", "Cu", "Cu", "Cu", "Cu", "Cu", "Cu", "Cu", "Cu", "Cu", "Cu", "Cu", "Cu", "Cu", "Cu", "Cu", "Cu", "Cu", "Cu", "Cu", "Cu"], "positions_angstrom": [[-5.61, -0.474, 5.5], [-1.736, -5.684, 5.5], [-3.218, -1.29, 6.146], [-7.62, -6.499, 6.146], [-7.26, -9.073, 6.584], [-2.857, -3.864, 6.584], [-4.724, -1.242, 6.48], [-0.849, -6.452, 6.48], [-0.38, -0.24, 6.805], [-4.782, -5.45, 6.805], [-5.141, -2.728, 6.654], [-1.267, -7.938, 6.654], [-5.122, -8.014, 6.962], [-0.72, -2.805, 6.962], [-4.801, -0.417, 7.815], [-0.926, -5.627, 7.815], [-4.79, -6.699, 7.71], [-0.388, -1.489, 7.71], [-3.034, -9.479, 7.718], [-6.908, -4.27, 7.718], [-3.403, -6.979, 8.296], [-7.277, -1.769, 8.296], [-1.446, -1.162, 8.793], [-5.848, -6.371, 8.793], [-7.438, -9.247, 8.957], [-3.036, -4.038, 8.957], [-5.453, -3.491, 9.569], [-1.579, -8.7, 9.569], [-5.795, -0.864, 10.035], [-1.92, -6.073, 10.035], [-4.0, -3.548, 10.058], [-8.402, -8.757, 10.058], [-4.081, -9.74, 10.044], [-7.956, -4.531, 10.044], [-3.657, -2.124, 10.494], [-8.059, -7.334, 10.494], [-3.864, -7.331, 10.982], [-7.739, -2.122, 10.982], [-8.297, -9.798, 11.201], [-3.894, -4.588, 11.201], [-4.237, -8.786, 11.26], [-8.111, -3.577, 11.26], [-1.649, -0.934, 11.27], [-6.051, -6.144, 11.27], [-5.743, -8.741, 11.612], [-1.34, -3.531, 11.612], [-3.351, -9.386, 12.364], [-7.226, -4.177, 12.364], [-5.454, -1.033, 12.478], [-1.58, -6.242, 12.478], [-3.069, -1.679, 13.244], [-7.468, -6.89, 13.239], [-7.162, -9.486, 13.561], [-2.764, -4.283, 13.558], [-4.573, -1.625, 13.586], [-0.694, -6.831, 13.587], [-0.53, -0.61, 13.662], [-4.94, -5.81, 13.646], [-4.952, -3.075, 13.882], [-1.073, -8.28, 13.886], [-5.158, -8.27, 14.38], [-0.763, -3.071, 14.391], [-4.725, -0.668, 14.803], [-0.832, -5.871, 14.805], [-4.807, -6.842, 14.794], [-0.42, -1.643, 14.811], [-3.02, -9.548, 14.794], [-6.889, -4.342, 14.801], [-3.33, -6.894, 15.216], [-7.226, -1.71, 15.257], [-1.36, -1.138, 15.921], [-5.739, -6.337, 15.911], [-7.38, -9.28, 16.073], [-2.974, -4.064, 16.066], [-5.423, -3.439, 16.587], [-1.553, -8.673, 16.592], [-5.813, -0.97, 17.105], [-1.922, -6.165, 17.12], [-4.013, -3.693, 17.153], [-8.423, -8.924, 17.162], [-4.155, -9.968, 17.065], [-7.886, -4.853, 17.157], [-3.665, -2.351, 17.834], [-8.08, -7.594, 17.866], [-3.789, -7.583, 17.948], [-7.715, -2.446, 18.021], [-8.414, -10.151, 18.095], [-4.015, -4.9, 18.104], [-4.116, -9.039, 18.299], [-7.995, -3.909, 18.381], [-1.564, -1.263, 18.358], [-5.962, -6.463, 18.34], [-5.533, -9.012, 18.915], [-1.168, -4.013, 18.895], [-3.042, -9.631, 19.224], [-6.938, -4.408, 19.399], [-12.776, -14.31, 21.241], [-12.005, -11.934, 21.288], [-11.184, -9.5, 21.196], [-10.483, -7.054, 21.232], [-10.303, -15.055, 21.058], [-9.533, -12.629, 21.286], [-8.681, -10.309, 21.234], [-8.024, -7.88, 21.214], [-7.726, -15.957, 21.197], [-7.002, -13.489, 21.165], [-14.501, -11.131, 21.231], [-13.848, -8.675, 21.071], [-13.496, -16.715, 21.291], [-14.414, -15.097, 22.925], [-13.661, -12.713, 22.914], [-12.888, -10.265, 22.893], [-12.126, -7.926, 22.897], [-11.852, -15.892, 22.908], [-11.117, -13.528, 22.924], [-10.38, -11.062, 22.942], [-9.618, -8.684, 22.916], [-9.386, -16.666, 22.884], [-8.637, -14.309, 22.896], [-7.847, -11.915, 22.92], [-7.083, -9.483, 22.908], [-6.354, -7.105, 22.897], [-12.762, -14.298, 24.675], [-12.004, -11.894, 24.675], [-11.245, -9.49, 24.675], [-10.487, -7.085, 24.675], [-10.256, -15.1, 24.675], [-9.498, -12.695, 24.675], [-8.739, -10.291, 24.675], [-7.981, -7.887, 24.675], [-7.75, -15.901, 24.675], [-6.992, -13.497, 24.675], [-14.51, -11.092, 24.675], [-13.751, -8.688, 24.675], [-13.521, -16.703, 24.675], [-14.395, -15.1, 26.456], [-13.636, -12.695, 26.456], [-12.878, -10.291, 26.456], [-12.119, -7.887, 26.456], [-11.889, -15.901, 26.456], [-11.13, -13.497, 26.456], [-10.372, -11.092, 26.456], [-9.613, -8.688, 26.456], [-9.382, -16.703, 26.456], [-8.624, -14.298, 26.456], [-7.865, -11.894, 26.456], [-7.107, -9.49, 26.456], [-6.348, -7.085, 26.456]]}, "structure_relaxed_by_DFT": {"cell_angstrom": [[-8.277, 0.0, 0.0], [-0.528, -10.419, 0.0], [0.0, 0.0, 31.956]], "elements": ["O", "O", "O", "O", "La", "La", "P", "P", "O", "O", "O", "O", "O", "O", "O", "O", "P", "P", "La", "La", "O", "O", "O", "O", "O", "O", "O", "O", "La", "La", "P", "P", "O", "O", "O", "O", "O", "O", "O", "O", "P", "P", "La", "La", "O", "O", "O", "O", "O", "O", "O", "O", "La", "La", "P", "P", "O", "O", "O", "O", "O", "O", "O", "O", "P", "P", "La", "La", "O", "O", "O", "O", "O", "O", "O", "O", "La", "La", "P", "P", "O", "O", "O", "O", "O", "O", "O", "O", "P", "P", "La", "La", "O", "O", "O", "O", "Cu", "Cu", "Cu", "Cu", "Cu", "Cu", "Cu", "Cu", "Cu", "Cu", "Cu", "Cu", "Cu", "Cu", "Cu", "Cu", "Cu", "Cu", "Cu", "Cu", "Cu", "Cu", "Cu", "Cu", "Cu", "Cu", "Cu", "Cu", "Cu", "Cu", "Cu", "Cu", "Cu", "Cu", "Cu", "Cu", "Cu", "Cu", "Cu", "Cu", "Cu", "Cu", "Cu", "Cu", "Cu", "Cu", "Cu", "Cu", "Cu", "Cu", "Cu", "Cu"], "positions_angstrom": [[-5.61, -0.474, 5.5], [-1.736, -5.684, 5.5], [-3.218, -1.29, 6.146], [-7.62, -6.499, 6.146], [-7.26, -9.073, 6.584], [-2.857, -3.864, 6.584], [-4.724, -1.242, 6.48], [-0.849, -6.452, 6.48], [-0.38, -0.24, 6.805], [-4.782, -5.45, 6.805], [-5.141, -2.728, 6.654], [-1.267, -7.938, 6.654], [-5.122, -8.014, 6.962], [-0.72, -2.805, 6.962], [-4.801, -0.417, 7.815], [-0.926, -5.627, 7.815], [-4.79, -6.699, 7.71], [-0.388, -1.489, 7.71], [-3.034, -9.479, 7.718], [-6.908, -4.27, 7.718], [-3.403, -6.979, 8.296], [-7.277, -1.769, 8.296], [-1.446, -1.162, 8.793], [-5.848, -6.371, 8.793], [-7.438, -9.247, 8.957], [-3.036, -4.038, 8.957], [-5.453, -3.491, 9.569], [-1.579, -8.7, 9.569], [-5.795, -0.864, 10.035], [-1.92, -6.073, 10.035], [-4.0, -3.548, 10.058], [-8.402, -8.757, 10.058], [-4.081, -9.74, 10.044], [-7.956, -4.531, 10.044], [-3.657, -2.124, 10.494], [-8.059, -7.334, 10.494], [-3.864, -7.331, 10.982], [-7.739, -2.122, 10.982], [-8.297, -9.798, 11.201], [-3.894, -4.588, 11.201], [-4.237, -8.786, 11.26], [-8.111, -3.577, 11.26], [-1.649, -0.934, 11.27], [-6.051, -6.144, 11.27], [-5.743, -8.741, 11.612], [-1.34, -3.531, 11.612], [-3.351, -9.386, 12.364], [-7.226, -4.177, 12.364], [-5.454, -1.033, 12.478], [-1.58, -6.242, 12.478], [-3.063, -1.683, 13.227], [-7.463, -6.89, 13.225], [-7.154, -9.483, 13.575], [-2.754, -4.276, 13.568], [-4.566, -1.627, 13.582], [-0.689, -6.833, 13.584], [-0.528, -0.613, 13.64], [-4.927, -5.815, 13.62], [-4.942, -3.08, 13.874], [-1.063, -8.285, 13.883], [-5.149, -8.275, 14.361], [-0.751, -3.073, 14.383], [-4.715, -0.666, 14.793], [-0.827, -5.868, 14.796], [-4.799, -6.845, 14.774], [-0.412, -1.64, 14.797], [-3.006, -9.539, 14.796], [-6.874, -4.332, 14.795], [-3.326, -6.892, 15.21], [-7.217, -1.691, 15.241], [-1.355, -1.132, 15.904], [-5.737, -6.335, 15.883], [-7.368, -9.259, 16.058], [-2.963, -4.042, 16.042], [-5.411, -3.421, 16.572], [-1.541, -8.659, 16.587], [-5.798, -0.953, 17.112], [-1.903, -6.148, 17.12], [-4.002, -3.681, 17.131], [-8.412, -8.916, 17.152], [-4.146, -9.944, 17.016], [-7.842, -4.858, 17.099], [-3.655, -2.341, 17.822], [-8.067, -7.589, 17.865], [-3.754, -7.578, 17.958], [-7.678, -2.451, 17.996], [-8.392, -10.151, 18.076], [-3.996, -4.894, 18.076], [-4.098, -9.042, 18.269], [-7.974, -3.92, 18.325], [-1.547, -1.299, 18.352], [-5.947, -6.466, 18.317], [-5.522, -9.025, 18.866], [-1.166, -4.018, 18.78], [-3.04, -9.669, 19.186], [-6.952, -4.442, 19.362], [-12.791, -14.311, 21.196], [-12.028, -11.94, 21.265], [-11.196, -9.505, 21.17], [-10.507, -7.049, 21.214], [-10.308, -15.057, 21.09], [-9.55, -12.634, 21.284], [-8.69, -10.321, 21.215], [-8.051, -7.88, 21.193], [-7.757, -15.958, 21.182], [-7.021, -13.467, 21.143], [-14.512, -11.123, 21.217], [-13.862, -8.66, 21.069], [-13.513, -16.714, 21.272], [-14.43, -15.09, 22.885], [-13.67, -12.713, 22.882], [-12.905, -10.264, 22.856], [-12.138, -7.926, 22.862], [-11.887, -15.891, 22.881], [-11.142, -13.522, 22.897], [-10.402, -11.062, 22.907], [-9.628, -8.687, 22.88], [-9.407, -16.671, 22.858], [-8.644, -14.309, 22.863], [-7.862, -11.914, 22.893], [-7.105, -9.483, 22.875], [-6.372, -7.1, 22.863], [-12.778, -14.299, 24.611], [-12.02, -11.895, 24.611], [-11.261, -9.49, 24.611], [-10.503, -7.086, 24.611], [-10.272, -15.101, 24.611], [-9.514, -12.696, 24.611], [-8.755, -10.292, 24.611], [-7.997, -7.888, 24.611], [-7.766, -15.902, 24.611], [-7.008, -13.498, 24.611], [-14.526, -11.093, 24.611], [-13.767, -8.689, 24.611], [-13.537, -16.704, 24.611], [-14.411, -15.101, 26.391], [-13.652, -12.696, 26.391], [-12.894, -10.292, 26.391], [-12.135, -7.888, 26.391], [-11.905, -15.902, 26.391], [-11.146, -13.498, 26.391], [-10.388, -11.093, 26.391], [-9.629, -8.689, 26.391], [-9.398, -16.704, 26.391], [-8.64, -14.299, 26.391], [-7.881, -11.895, 26.391], [-7.123, -9.49, 26.391], [-6.364, -7.086, 26.391]]}, "run_times": ["search of a film's placings with PET-MAD (148 atoms): 173 s on 16 vCPUs (AMD EPYC).", "r²SCAN+rVV10 relaxation of a slab, 5 runs (52 to 148 atoms): 56 to 398 s each on 16 vCPUs (AMD EPYC, Intel Xeon).", "r²SCAN+rVV10 levels of a slab (148 atoms): 194 s on 16 vCPUs (Intel Xeon)."]}